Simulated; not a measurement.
{"formula": "BaTiO3", "space_group": "R3m", "property": "a dopant's or impurity's charge states, levels and formation energy", "of": {"defect": "Sr on Ti's site"}, "series": ["Guests on Ti's site in BaTiO3 (R3m)", "Sr on Ti's site in different crystals"], "results": {"r²SCAN": {"method": {"name": "r²SCAN supercell at one k-point, searched from several starting structures in PBEsol, corrected for its size, and set against HSE06's band edges, with the energies of the states that are stable or nearly so from a larger supercell of 130 atoms", "program": "VASP 6.6.1 for the supercells and the alignment of the band edges, and our DFT code for the host's permittivities, gap in HSE06 and competing phases, with our own scripts for the search, the relaxations and the size correction", "known_error": "As it's run here, against 16 measured levels of s and p elements on a site (12 in Si or Ge), this method was 0.09 eV off on average, or 7% of the gap (34% at worst), where guessing mid-gap is 31% off. That passed our mark. It gave no value for 2 more. The tests of the method as it's run here weren't blind: the calculation, and our rules for which values count, were refined after results on those cases had been seen, though nothing was fitted to them. Formation energies were checked only for 8 interstitial 3d metals in Si, and were 0.43 eV (16%) from measured ones on average, and mostly too low.", "formation_energies": "They are VASP's, all raised by 0.07 eV, which is our DFT code's difference from it on single points at a charge of −2, each with its own elements. That is because VASP's PAW files here are lighter. At a charge of 0 the shifted energy still lies about 0.16 eV above our DFT code's."}, "values": {"host_band_gap_in_HSE06_eV": 3.96, "stable_charges": [0, -2], "further_charges_may_be_stable": true, "transition_levels": [{"charges": "0/-2", "above_valence_band_eV": 0.89, "below_conduction_band_eV": 3.07}], "formation_energy_with_fermi_level_at_valence_band_top_eV": {"0": 3.39, "-2": 5.16}, "formation_energy_with_fermi_level_in_mid_gap_eV": 1.2, "growth_for_these_energies": {"favours_the_defect": "most", "chemical_potentials_from_elements_at_0_K_eV": {"Sr": -5.06, "Ti": -8.9}, "in_equilibrium_with": ["O₂ gas at 1000 K and 1 bar", "solid Ba₂TiO₄ from the Materials Project", "solid Sr₄Ti₃O₁₀ from the Materials Project"]}}, "bader_charges": {"method": "Bader's partition of r²SCAN's density in our DFT code, on VASP's structures and spins, in units of e. They are usually much smaller than formal charges.", "by_the_cell's_charge": {"0": {"guest": 1.55, "atom_that_it_replaces": 2.3, "nearest_neighbours": [{"element": "O", "count": 6, "mean_charge": -1.19, "in_the_perfect_crystal": -1.29}]}, "−2": {"guest": 1.53, "atom_that_it_replaces": 2.3, "nearest_neighbours": [{"element": "O", "count": 6, "mean_charge": -1.29, "in_the_perfect_crystal": -1.29}]}}}, "second_code": {"method": "Our DFT code repeated the stable states in r²SCAN as single points on VASP's structures and spins, with its own PAW files and its own energies of the elements. It then searched each for a lower electronic state, with the spin free and the atoms held. The structures, the band edges, any change in a larger supercell and any hydrogen-like estimate are taken from the first calculation, so those aren't checked.", "levels_above_valence_band": {"(0/−2)": {"VASP_eV": 0.89, "dft_eV": 0.97, "difference_as_percent_of_the_gap": 2.0}}, "formation_energy_from_the_elements_in_mid_gap": {"VASP_eV": 4.96, "dft_eV": 5.04, "difference_as_percent": 1.4}, "search_by_charge": {"0": "It found no state more than 0.05 eV lower.", "−2": "It found no state more than 0.05 eV lower."}}}, "HSE06": {"method": {"name": "HSE06 supercell at one k-point, with the atoms relaxed from where r²SCAN left them after a search in PBEsol, and corrected for its size, with r²SCAN's changes of energy in a larger supercell of 130 atoms", "program": "Our DFT code, after the semilocal runs in VASP 6.6.1, with our own scripts for the search, the relaxations and the size correction", "known_error": "As it's run here, against 18 measured levels of s and p elements on a site (13 in Si or Ge), this method was 0.08 eV off on average, or 9% of the gap (36% at worst), and mostly too high, where guessing mid-gap is 32% off. That passed our mark. The tests of the method as it's run here weren't blind: the calculation, and our rules for which values count, were refined after results on those cases had been seen, though nothing was fitted to them."}, "values": {"host_band_gap_eV": 4.16, "stable_charges": [0, -2], "further_charges_may_be_stable": true, "transition_levels": [{"charges": "0/-2", "above_valence_band_eV": 1.06, "below_conduction_band_eV": 3.1}]}}, "DD-RSH-CAM": {"method": {"name": "DD-RSH-CAM supercell at one k-point, with the atoms relaxed from where r²SCAN left them after a search in PBEsol, and corrected for its size, with r²SCAN's changes of energy in a larger supercell of 130 atoms", "program": "Our DFT code, after the semilocal runs in VASP 6.6.1, with our own scripts for the search, the relaxations and the size correction", "known_error": "As it's run here, against 16 measured levels of s and p elements on a site (13 in Si or Ge), this method was 0.10 eV off on average, or 10% of the gap (42% at worst), and mostly too high, where guessing mid-gap is 31% off. That passed our mark. It gave no value for 2 more. The tests of the method as it's run here weren't blind: the calculation, and our rules for which values count, were refined after results on those cases had been seen, though nothing was fitted to them."}, "values": {"host_band_gap_eV": 5.19, "stable_charges": [0, -2], "further_charges_may_be_stable": true, "transition_levels": [{"charges": "0/-2", "above_valence_band_eV": 1.65, "below_conduction_band_eV": 3.54}]}}}, "formation_energy_from_the_elements_in_mid_gap": {"about": "The guest comes from its element at 0 K, and any atom that it replaces returns to its own, so no compound limits their chemical potentials. The Fermi level is in the middle of HSE06's gap, and each method has its own lowest charge there. The elements have r²SCAN's structures and magnetic orders in each method, but for weak moments and moves worth under 0.05 eV, and any change that r²SCAN found in a larger supercell is added in each. Unless it's noted otherwise, the r²SCAN and rev-vdW-DF2 values are VASP's, shifted by our DFT code's difference from it on single points in r²SCAN. The HSE06 value comes from the same code and supercells as its levels, with no dispersion forces. The rev-vdW-DF2 value comes from single points in VASP on r²SCAN's structures and spins, at each charge within 0.5 eV of the lowest in r²SCAN. HSE06's and rev-vdW-DF2's formation energies haven't been checked against measurements. HSE06's value rests on elemental Ti, and a hybrid is poorly suited to a metal with partly filled d bands.", "r²SCAN": {"program": "VASP, shifted towards our DFT code", "charge": -2, "energy_eV": 5.04}, "HSE06": {"program": "our DFT code", "charge": -2, "energy_eV": 4.8, "by_charge_with_fermi_level_at_valence_band_top_eV": {"0": 6.85, "−2": 8.96}}, "rev-vdW-DF2": {"program": "VASP, shifted towards our DFT code", "charge": -2, "energy_eV": 4.77}, "agreement": {"on_the_sign": "they agree", "spread_eV": 0.27, "spread_as_percent_of_the_mean_size": 6}}, "explaining_quantities": {"about": "These are for the first supercell, and the charges that came out stable, except those whose energy is only an estimate. Each functional relaxes from the last one's structure, and stops once it's predicted to gain under 8 meV more (16 in r²SCAN, after its first step), so distances may be a few hundredths of an Å off its own minimum, or still the last one's. One k-point can split bonds that should be equal, by as much as 6% for a soft centre in a narrow gap, and so a splitting of that size doesn't show a real distortion. A guest's move off its site may be false too. Orbitals are Kohn–Sham ones at the supercell's one k-point, which misses the band edges, and count from that functional's own valence-band top with no correction for the cell's charge, so they aren't transition levels. The nearest atoms needn't all be bonded.", "host_band_edges_on_r²SCAN's_structure_with_the_mean_potentials_aligned": {"r²SCAN": {"valence_band_top_eV": 0.0, "conduction_band_bottom_eV": 2.83}, "HSE06": {"valence_band_top_eV": -0.73, "conduction_band_bottom_eV": 3.23}}, "host_static_permittivity_in_r²SCAN_principal_values": [23.8, 46.5, 46.5], "r²SCAN": {"moments_and_shares": "within VASP's atomic spheres", "nearest_atoms_of_the_replaced_atom_Å": {"O": [1.89, 1.89, 1.9, 2.13, 2.14, 2.14]}, "by_charge": {"0": {"nearest_atoms_Å": {"O": [2.28, 2.28, 2.41, 2.46]}, "guest_off_its_site_Å": 0.3, "largest_move_of_a_host_atom_Å": 0.97, "the_cell's_moment_μB": 0, "highest_filled_orbital": {"eV": -0.14, "percent_on_the_guest": 0}, "lowest_empty_orbital": {"eV": 2.93, "percent_on_the_guest": 0}}, "-2": {"nearest_atoms_Å": {"O": [2.27, 2.27, 2.28]}, "guest_off_its_site_Å": 0.1, "largest_move_of_a_host_atom_Å": 0.33, "the_cell's_moment_μB": 0, "highest_filled_orbital": {"eV": -0.15, "percent_on_the_guest": 0}, "lowest_empty_orbital": {"eV": 2.95, "percent_on_the_guest": 0}}}}, "HSE06": {"moments_and_shares": "Hirshfeld's and Voronoi's, in our DFT code", "nearest_atoms_of_the_replaced_atom_Å": {"O": [1.85, 1.85, 1.86, 2.18, 2.19, 2.19]}, "by_charge": {"0": {"nearest_atoms_Å": {"O": [2.3, 2.3, 2.39, 2.47]}, "guest_off_its_site_Å": 0.29, "largest_move_of_a_host_atom_Å": 0.9, "the_cell's_moment_μB": 0, "highest_filled_orbital": {"eV": -0.17, "percent_on_the_guest": 0}, "lowest_empty_orbital": {"eV": 4.27, "percent_on_the_guest": 0}}, "-2": {"nearest_atoms_Å": {"O": [2.28, 2.28, 2.3, 2.3, 2.31]}, "guest_off_its_site_Å": 0.13, "largest_move_of_a_host_atom_Å": 0.36, "the_cell's_moment_μB": 0, "highest_filled_orbital": {"eV": -0.19, "percent_on_the_guest": 0}, "lowest_empty_orbital": {"eV": 4.32, "percent_on_the_guest": 0}}}}, "DD-RSH-CAM": {"moments_and_shares": "Hirshfeld's and Voronoi's, in our DFT code", "nearest_atoms_of_the_replaced_atom_Å": {"O": [1.84, 1.84, 1.85, 2.19, 2.2, 2.2]}, "by_charge": {"0": {"nearest_atoms_Å": {"O": [2.3, 2.3, 2.32, 2.32, 2.37, 2.48]}, "guest_off_its_site_Å": 0.25, "largest_move_of_a_host_atom_Å": 0.83, "the_cell's_moment_μB": 0, "highest_filled_orbital": {"eV": -0.17, "percent_on_the_guest": 0}, "lowest_empty_orbital": {"eV": 5.32, "percent_on_the_guest": 0}}, "-2": {"nearest_atoms_Å": {"O": [2.3, 2.3, 2.3, 2.3, 2.31, 2.31]}, "guest_off_its_site_Å": 0.15, "largest_move_of_a_host_atom_Å": 0.39, "the_cell's_moment_μB": 0, "highest_filled_orbital": {"eV": -0.18, "percent_on_the_guest": 0}, "lowest_empty_orbital": {"eV": 5.36, "percent_on_the_guest": 1}}}}}, "structure": {"host": {"relaxed_in": "r²SCAN", "relaxed_by": "our DFT code", "cell": {"a": 5.68, "c": 6.994}, "sites": [["Ba", "3a", 0, 0, 0], ["Ti", "3a", 0, 0, 0.4865], ["O", "9b", 0.1634, 0.8366, 0.3496]], "starting_structure": "a measured one from the Crystallography Open Database"}, "defect_in_r²SCAN": {"supercell_vectors_Å": [[-5.68, 6.558, -4.663], [2.84, 8.198, 4.663], [5.68, 6.558, -4.663]], "the_16_nearest_atoms_from_the_guest_by_charge_Å": {"0": [["O", -0.13, 1.75, -1.45], ["O", 1.4, -1.07, -1.44], ["O", -0.14, -1.91, 1.26], ["O", -1.75, 0.81, 1.25], ["O", -1.72, -0.99, -1.38], ["O", 2.21, 0.61, 0.87], ["Ba", -0.23, -0.12, 3.41], ["Ba", -0.25, 3.28, 1.02], ["Ba", 2.71, -1.9, 1.04], ["Ba", 2.72, 1.61, -1.47], ["Ba", -0.16, -3.28, -1.27], ["Ba", -2.97, -1.71, 1.02], ["Ba", -2.97, 1.54, -1.28], ["Ba", -0.16, -0.07, -3.62], ["O", 3.7, 0.69, 1.01], ["Ti", 2.66, 1.81, 2.38]], "-2": [["O", -1.62, -0.95, -1.27], ["O", 1.63, -0.95, -1.27], ["O", 0.0, 1.89, -1.27], ["O", -1.57, 0.91, 1.4], ["O", 0.02, -1.82, 1.39], ["O", 1.57, 0.95, 1.38], ["Ba", 0.0, -3.26, -1.18], ["Ba", -2.84, -1.64, 1.15], ["Ba", 2.85, -1.62, 1.16], ["Ba", -2.83, 1.65, -1.17], ["Ba", 2.84, 1.63, -1.19], ["Ba", -0.01, 3.3, 1.15], ["Ba", 0.01, 0.01, 3.5], ["Ba", 0.0, 0.01, -3.52], ["Ti", -2.92, 1.68, 2.29], ["Ti", 2.92, 1.7, 2.29]]}}}, "notes": {"on all the methods": ["Charges from 0 to −2 were calculated, in a supercell of 60 atoms whose images lie 9.8 Å apart. There, at one mean-value k-point, away from Γ, VASP relaxed 38 defect structures with PBEsol, and then, with r²SCAN, the best at each charge that the defect held. A relaxation stops, often at its first step in the second functional, once it is predicted to gain under 4 meV more in the first or 8 meV in the second (16 after its first step), and that gain is counted. One that runs out of steps may have up to 50 meV left. The size correction (after Kumagai and Oba) uses a static permittivity of 24 to 47 by axis. Of the structures in PBEsol, 12 began from random distortions, at a charge of −2. Where PBEsol left other forms near the best there, the lowest few were relaxed in r²SCAN too. Last, at 0, nine in PBEsol began with two of the host's O atoms joined, which led to a lower state at a charge of 0. That stage, with its finds carried to nearby charges, lowered the first supercell's own state by 1.77 eV at 0. Since the first supercell's size can decide between close structures, one more of them, at a charge of −2, was relaxed in r²SCAN in a larger one too. No clearly lower state came of that.", "No run was made at a positive charge, since the search stops where PBEsol shows no level of the defect's own for more holes, so such a state isn't ruled out.", "This Sr has no valence electron left to give once the defect's charge is −2, so at 0 the further holes are on the host's atoms.", "Only the nearest neighbours are listed, so longer bonds may be left out.", "Every value leaves out spin–orbit coupling, which in r²SCAN hardly changes the host's gap.", "The host was relaxed with its symmetry kept. On a coarser k-mesh that both codes took, VASP's gap with the supercell's PAW files differs from our DFT code's in HSE06 by −0.079 eV (−2.0%), and in DD-RSH-CAM by −0.089 eV (−1.8%). The conduction-band bottom is set by our DFT code's gap, so depths below it from VASP's cells would change by as much against VASP's own.", "DD-RSH-CAM's share of exact exchange comes from the electronic permittivity in r²SCAN, and wasn't made self-consistent. Fitted to the screening in the random-phase approximation on r²SCAN's bands, its inverse range is 1.46 Å⁻¹.", "The search can still miss a lower structure. In 91 settled defects of a random sample, twelve further random starting structures at each charge that they held lowered the least energy at some Fermi level by over 0.1 eV in 11, in r²SCAN's first supercell. The median of those falls was 0.4 eV (17% of the gap), and the largest 1.9 eV. Counting unstable charges too, 27 of 424 states fell by over 0.1 eV. This record's values include no such further random structures.", "To scale any error here, 0.1 eV is 2.5% of this crystal's gap in HSE06. The tests and other runs of ours that the methods' notes cite mostly used earlier builds of the programs."], "on r²SCAN": ["Aligned by the mean electrostatic potential, HSE06's valence-band top lies 0.73 eV below r²SCAN's, and its conduction-band bottom 0.41 eV above r²SCAN's, whose gap is 2.83 eV with the supercell's settings. Unless it is said below, a deep level stays put while those edges move, so its depth changes by that edge's shift.", "With r²SCAN, VASP also relaxed the states that are stable or nearly so in a larger supercell, of 130 atoms whose images lie 12.7 Å apart, and corrected them likewise. That changed their energies by +0.03 eV at 0, +0.11 eV at −1 with the hole trapped and +0.10 eV at −2. The results include those changes, while the structures and the relaxation that follows a capture are the first cell's. Any other charge takes the change of the nearest one that was repeated without a trapped carrier. Counting from the valence-band top, the first cell alone gave (0/−2) at 0.85 eV.", "The level (0/−2) takes more than one electron at once (negative U), and there the charge −1 lies 0.23 eV higher with its hole self-trapped (and its self-interaction taken out).", "At a charge of −2, it has 6 O at 2.28 Å, where Ti had 6 O at 1.87 to 2.16 Å. At a charge of 0, it has 6 O at 2.28 to 2.46 Å, where Ti had 6 O at 1.87 to 2.16 Å, and lies 0.3 Å off the site, and one O atom has moved 1.0 Å off its site, and two O have formed a bond of 1.50 Å.", "The following capture's numbers are only for information, and aren't settled, since one of its two states is never stable. At a charge of −1 the defect can capture an electron from the conduction-band bottom, which frees 3.30 eV. The atoms then move, by 2.6 amu^½ Å in mass-weighted distance, and give 1.23 eV to phonons, so the emission peaks at 2.07 eV. Of that relaxation, 0.34 eV is the correction for the cell's size, mostly for the ions' polarisation beyond it. The motion and its forces are only those within the cell. By the forces that set off that motion, the phonons' mean energy is 53 meV, and so the Huang–Rhys factor is 23. That makes the band 0.60 eV wide at half its height in the cold, and 0.69 eV at 300 K. The two states' parabolas cross 0.87 eV up, which is the classical barrier to capture without light. Any error in HSE06's gap passes into these energies. This capture is at the level (−1/−2), 0.65 eV above the valence-band top and 3.30 eV below the conduction-band bottom. That isn't among the levels above, since the state at a charge of −1 misses being stable by 0.23 eV where it comes nearest. In that state the hole traps itself. It is shared by two O, which close from 2.69 to 2.39 Å and hold 56% and 22% of its orbital.", "With the Fermi level at the valence-band top, the formation energy is 4.50 eV at a charge of −1. By these runs that charge is never stable.", "O₂ is taken as no richer than at 1000 K and 1 bar, and all else is at 0 K. With the Fermi level less than 1.38 eV below the conduction-band bottom its energy is below zero, so it would form until it had pushed the Fermi level back.", "In such a compound of Ti, HSE06's gap may be too wide as well as too narrow, and the levels' depths err with it. The edges' error also passes into the formation energies of charged states, and of those with a shallow or localised carrier.", "The chemical potentials rest on energies at 0 K in r²SCAN, by our DFT code, of the elements, the host and any competing phases, each relaxed within its symmetry and searched for lower magnetic states in small cells. Those phases were picked from lists of known and predicted crystals by earlier calculations and learned potentials' estimates, so one may have been missed. Unmeasured cells that seem to be only the host with a little of the guest weren't counted.", "Between the charges 0 and −2 this Sr's Bader charge changes by only 0.02 e, so the carriers that make that difference probably lie mostly on the host's atoms."], "on HSE06": ["Our DFT code then relaxed the perfect cell and three of the defect's structures in HSE06, on the same lattice. The perfect cell's atoms moved by up to 0.04 Å, which gained 0.23 eV, and the defect's structures were given the same moves beforehand. The valence-band top and the gap of 4.16 eV are HSE06's by our DFT code for the crystal's own cell, whose atoms were relaxed likewise, but on a k-mesh and with its symmetry kept. That widened the gap by 0.20 eV.", "At each structure's end our DFT code searched for a lower electronic state, with the net spin free. The atoms were held in that search, so it can miss a state that is lower only once they have moved. For the states that count it found none more than 0.03 eV lower.", "With r²SCAN, VASP also relaxed the states that are stable or nearly so in a larger supercell, of 130 atoms whose images lie 12.7 Å apart, and corrected them likewise. That changed their energies by +0.03 eV at 0, +0.11 eV at −1 and +0.10 eV at −2. HSE06 wasn't run in that cell, and its energies at those charges are given the same changes. Any other charge takes the change of the nearest one that was repeated without a trapped carrier. Where its own hole is spread and not trapped, that state takes the change of the one without it.", "As the Fermi level rises through the gap, the defect's charge goes from 0 to −2. (0/−2) lies 1.06 eV above the valence-band top and 3.10 eV below the conduction-band bottom. It takes more than one electron at once (negative U), and there the charge −1 lies 0.40 eV higher. No positive state was found to be stable in the gap.", "Counting from the valence-band top, the study from r²SCAN's energies, in HSE06's gap of 3.96 eV on r²SCAN's structure, has (0/−2) at 0.88 eV.", "At a charge of −2, it has 6 O at 2.28 to 2.31 Å, where Ti had 6 O at 1.83 to 2.22 Å.", "The defect's own relaxation in HSE06 gained 0.30 eV at 0, 0.18 eV at −1 and 0.16 eV at −2.", "The following capture's numbers are only for information, and aren't settled, since one of its two states isn't counted as stable. At a charge of 0 the defect can capture an electron from the conduction-band bottom, which frees 2.70 eV. Its luminescence isn't settled, since with the atoms held the charge of −1 didn't stay on the defect, so these numbers are only for information. The atoms then move, by 7.5 amu^½ Å in mass-weighted distance, and give 2.87 eV to phonons, which is more than that, so it gives off no light. Of that relaxation, 0.13 eV is the correction for the cell's size, mostly for the ions' polarisation beyond it. The motion and its forces are only those within the cell. By the forces that set off that motion, the phonons' mean energy is 19 meV, and so the Huang–Rhys factor is 149. The two states' parabolas cross 0.00 eV up, which is the classical barrier to capture without light. Any error in HSE06's gap passes into these energies. This capture is at the level (0/−1), 1.46 eV above the valence-band top and 2.70 eV below the conduction-band bottom. That isn't among the levels above, since the state at a charge of −1 misses being stable by 0.40 eV where it comes nearest.", "In such a compound of Ti, HSE06's gap may be too wide as well as too narrow, and the levels' depths err with it."], "on DD-RSH-CAM": ["Our DFT code then relaxed the perfect cell and three of the defect's structures in DD-RSH-CAM, on the same lattice. The perfect cell's atoms moved by up to 0.04 Å, which gained 0.33 eV, and the defect's structures were given the same moves beforehand. The valence-band top and the gap of 5.19 eV are DD-RSH-CAM's by our DFT code for the crystal's own cell, whose atoms were relaxed likewise, but on a k-mesh and with its symmetry kept. That widened the gap by 0.26 eV. DD-RSH-CAM's share of exact exchange falls from 100% at short range to 19% at long range, which is the inverse of the crystal's electronic permittivity, and is half way between at 0.3 Å. Where a band edge is made of d levels whose shell isn't full, DD-RSH-CAM's gap can be far too wide: by 1 to 3 eV in the monoxides from MnO to NiO (Liu et al., 2020, J. Phys.: Condens. Matter 32, 015502). In our tests it is 0.7 eV too wide in TiO₂, whose shell is empty, and in LiCoO₂, whose cobalt has no moment, it is 6.5 eV where HSE06 gives 4.2.", "At each structure's end our DFT code searched for a lower electronic state, with the net spin free. The atoms were held in that search, so it can miss a state that is lower only once they have moved. For the states that count it found none more than 0.03 eV lower.", "With r²SCAN, VASP also relaxed the states that are stable or nearly so in a larger supercell, of 130 atoms whose images lie 12.7 Å apart, and corrected them likewise. That changed their energies by +0.03 eV at 0, +0.11 eV at −1 and +0.10 eV at −2. DD-RSH-CAM wasn't run in that cell, and its energies at those charges are given the same changes. Any other charge takes the change of the nearest one that was repeated without a trapped carrier. Where its own hole is spread and not trapped, that state takes the change of the one without it.", "As the Fermi level rises through the gap, the defect's charge goes from 0 to −2. (0/−2) lies 1.65 eV above the valence-band top and 3.54 eV below the conduction-band bottom. It takes more than one electron at once (negative U), and there the charge −1 lies 0.26 eV higher. No positive state was found to be stable in the gap.", "Counting from the valence-band top, the study from r²SCAN's energies, in HSE06's gap of 4.0 eV, has (0/−2) at 0.88 eV. That puts (0/−2) 3.07 eV below HSE06's conduction-band bottom.", "At a charge of −2, it has 6 O at 2.30 Å, where Ti had 6 O at 1.82 to 2.22 Å. At a charge of 0, it has 6 O at 2.30 to 2.48 Å, where Ti had 6 O at 1.82 to 2.22 Å, and lies 0.3 Å off the site, and one O atom has moved 0.8 Å off its site, and two O have formed a bond of 1.45 Å.", "The defect's own relaxation in DD-RSH-CAM gained 0.43 eV at 0, 0.30 eV at −1 and 0.22 eV at −2.", "The following capture's numbers are only for information, and aren't settled, since one of its two states isn't counted as stable. At a charge of 0 the defect can capture an electron from the conduction-band bottom, which frees 3.28 eV. Its luminescence isn't settled, since a carrier has a wide orbital, which in so small a cell gains too much by exchange with itself, so these numbers are only for information. The atoms then move, by 7.4 amu^½ Å in mass-weighted distance, and give 3.16 eV to phonons, so the emission peaks at 0.12 eV. Of that relaxation, 0.20 eV is the correction for the cell's size, mostly for the ions' polarisation beyond it. The motion and its forces are only those within the cell. By the forces that set off that motion, the phonons' mean energy is 37 meV, and so the Huang–Rhys factor is 86. That makes the band 0.80 eV wide at half its height in the cold, and 1.03 eV at 300 K. The two states' parabolas cross 0.00 eV up, which is the classical barrier to capture without light. Any error in DD-RSH-CAM's gap passes into these energies. This capture is at the level (0/−1), 1.91 eV above the valence-band top and 3.28 eV below the conduction-band bottom. That isn't among the levels above, since the state at a charge of −1 misses being stable by 0.26 eV where it comes nearest. In that state, with one unpaired electron and 72% of the atoms' spin on one O, it has 6 O at 2.30 to 2.34 Å, where Ti had 6 O at 1.82 to 2.22 Å."]}, "run_times": ["HSE06 single point, with a search for lower states, in our DFT code, 2 runs (60 atoms): 247 to 388 s each on 8 vCPUs (AMD EPYC).", "HSE06 relaxation, with a search for lower states, in our DFT code, 3 runs (60 atoms): 240 to 1,031 s each on 8 vCPUs (AMD EPYC, Intel Xeon).", "HSE06 band edges of the host in our DFT code (5 atoms): 7 s on 16 vCPUs (AMD EPYC).", "HSE06 relaxation of the host's own cell in our DFT code (5 atoms): 13 s on 8 vCPUs (AMD EPYC).", "HSE06 band edges of the host in our DFT code (5 atoms): 16 s on 8 vCPUs (Intel Xeon).", "HSE06 relaxation, with a search for lower states, in our DFT code, 2 runs (60 atoms): 17 to 32 s each on one H200.", "DD-RSH-CAM single point, with a search for lower states, in our DFT code, 2 runs (60 atoms): 341 to 874 s each on 8 vCPUs (AMD EPYC).", "DD-RSH-CAM relaxation, with a search for lower states, in our DFT code, 3 runs (60 atoms): 403 to 2,021 s each on 8 vCPUs (AMD EPYC, Intel Xeon).", "DD-RSH-CAM band edges of the host in our DFT code (5 atoms): 13 s on 16 vCPUs (AMD EPYC).", "DD-RSH-CAM relaxation of the host's own cell in our DFT code (5 atoms): 23 s on 8 vCPUs (AMD EPYC).", "DD-RSH-CAM band edges of the host in our DFT code (5 atoms): 83 s on 8 vCPUs (Intel Xeon).", "DD-RSH-CAM relaxation, with a search for lower states, in our DFT code, 2 runs (60 atoms): 30 to 46 s each on one H200.", "HSE06 single point of a reference in our DFT code, 2 runs (1 to 2 atoms): 17 to 37 s each on 8 vCPUs (AMD EPYC).", "r²SCAN single point, with a search for lower states, in our DFT code, 3 runs (60 atoms): 25 to 54 s each on 8 vCPUs (AMD EPYC, Intel Xeon).", "r²SCAN single point of a reference in our DFT code, 2 runs (1 to 2 atoms): 3 to 6 s each on 8 vCPUs (AMD EPYC)."]}